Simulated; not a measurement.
{"formula": "CdTe", "space_group": "F-43m", "property": "a dopant's or impurity's charge states, levels and formation energy", "of": {"defect": "Be on Cd's site"}, "series": ["Guests on Cd's site in CdTe (F-43m)", "Be on Cd's site in different crystals"], "results": {"r²SCAN+rVV10": {"method": {"name": "r²SCAN+rVV10 supercell at one k-point, searched from several starting structures in PBEsol, corrected for its size, and set against HSE06's band edges, with the energies of the states that are stable or nearly so from a larger supercell of 128 atoms at four k-points", "program": "VASP 6.6.1 for the supercells and the alignment of the band edges, and our DFT code for the host's permittivities, gap in HSE06 and competing phases, with our own scripts for the search, the relaxations and the size correction", "known_error": "As it's run here, against 16 measured levels of s and p elements on a site (12 in Si or Ge), this method was 0.09 eV off on average, or 7% of the gap (34% at worst), where guessing mid-gap is 31% off. That passed our mark. It gave no value for 2 more. The tests of the method as it's run here weren't blind: the calculation, and our rules for which values count, were refined after results on those cases had been seen, though nothing was fitted to them. Formation energies were checked only for 8 interstitial 3d metals in Si, and were 0.43 eV (16%) from measured ones on average, and mostly too low.", "formation_energies": "They are VASP's, all raised by 0.04 eV, which is our DFT code's difference from it on single points at a charge of 0, each with its own elements. That is because VASP's PAW files here are lighter."}, "values": {"host_band_gap_in_HSE06_eV": 1.57, "stable_charges": [0], "transition_levels": [], "formation_energy_with_fermi_level_at_valence_band_top_eV": {"0": 0.32}, "formation_energy_with_fermi_level_in_mid_gap_eV": 0.32, "growth_for_these_energies": {"favours_the_defect": "most", "chemical_potentials_from_elements_at_0_K_eV": {"Be": -0.92, "Cd": -1.03}, "in_equilibrium_with": ["solid BeTe from the Materials Project"]}}, "bader_charges": {"method": "Bader's partition of r²SCAN+rVV10's density in our DFT code, on VASP's structures and spins, in units of e. They are usually much smaller than formal charges.", "by_the_cell's_charge": {"0": {"guest": 1.55, "atom_that_it_replaces": 0.61, "nearest_neighbours": [{"element": "Te", "count": 4, "mean_charge": -0.84, "in_the_perfect_crystal": -0.61}]}}}, "second_code": {"method": "Our DFT code repeated the stable states in r²SCAN+rVV10 as single points on VASP's structures and spins, with its own PAW files and its own energies of the elements. It then searched each for a lower electronic state, with the spin free and the atoms held. The structures, the band edges, any change in a larger supercell and any hydrogen-like estimate are taken from the first calculation, so those aren't checked.", "formation_energy_from_the_elements_in_mid_gap": {"VASP_eV": 0.4, "dft_eV": 0.44, "difference_as_percent": 10.1}, "search_by_charge": {"0": "It found no state more than 0.05 eV lower."}}}, "HSE06": {"method": {"name": "HSE06 supercell at one k-point, with the atoms relaxed from where r²SCAN+rVV10 left them after a search in PBEsol, and corrected for its size, with r²SCAN+rVV10's changes of energy in a larger supercell of 128 atoms at four k-points", "program": "Our DFT code, after the semilocal runs in VASP 6.6.1, with our own scripts for the search, the relaxations and the size correction", "known_error": "As it's run here, against 18 measured levels of s and p elements on a site (13 in Si or Ge), this method was 0.08 eV off on average, or 9% of the gap (36% at worst), and mostly too high, where guessing mid-gap is 32% off. That passed our mark. The tests of the method as it's run here weren't blind: the calculation, and our rules for which values count, were refined after results on those cases had been seen, though nothing was fitted to them."}, "values": {"host_band_gap_eV": 1.57, "stable_charges": [0], "transition_levels": []}}, "DD-RSH-CAM": {"method": {"name": "DD-RSH-CAM supercell at one k-point, with the atoms relaxed from where r²SCAN+rVV10 left them after a search in PBEsol, and corrected for its size, with r²SCAN+rVV10's changes of energy in a larger supercell of 128 atoms at four k-points", "program": "Our DFT code, after the semilocal runs in VASP 6.6.1, with our own scripts for the search, the relaxations and the size correction", "known_error": "As it's run here, against 16 measured levels of s and p elements on a site (13 in Si or Ge), this method was 0.10 eV off on average, or 10% of the gap (42% at worst), and mostly too high, where guessing mid-gap is 31% off. That passed our mark. It gave no value for 2 more. The tests of the method as it's run here weren't blind: the calculation, and our rules for which values count, were refined after results on those cases had been seen, though nothing was fitted to them."}, "values": {"host_band_gap_eV": 1.96, "stable_charges": [0], "transition_levels": []}}}, "agreement": "The functionals r²SCAN+rVV10, HSE06 and DD-RSH-CAM agree that this defect stays neutral, with no donor or acceptor level. These results aren't independent: the hybrids start from r²SCAN+rVV10's structures and spins, or from each other's, and try no other charge, and r²SCAN+rVV10 takes HSE06's band edges.", "formation_energy_from_the_elements_in_mid_gap": {"about": "The guest comes from its element at 0 K, and any atom that it replaces returns to its own, so no compound limits their chemical potentials. The Fermi level is in the middle of HSE06's gap, and each method has its own lowest charge there. The elements have r²SCAN's structures and magnetic orders in each method, but for weak moments and moves worth under 0.05 eV, and any change that r²SCAN found in a larger supercell is added in each. Unless it's noted otherwise, the r²SCAN and rev-vdW-DF2 values are VASP's, shifted by our DFT code's difference from it on single points in r²SCAN. The HSE06 value comes from the same code and supercells as its levels, with no dispersion forces. The rev-vdW-DF2 value comes from single points in VASP on r²SCAN's structures and spins, at each charge within 0.5 eV of the lowest in r²SCAN. HSE06's and rev-vdW-DF2's formation energies haven't been checked against measurements.", "r²SCAN+rVV10": {"program": "VASP, shifted towards our DFT code", "charge": 0, "energy_eV": 0.44}, "HSE06": {"program": "our DFT code", "charge": 0, "energy_eV": 0.43, "by_charge_with_fermi_level_at_valence_band_top_eV": {"0": 0.43}}, "rev-vdW-DF2": {"program": "VASP, shifted towards our DFT code", "charge": 0, "energy_eV": 0.23}, "agreement": {"on_the_sign": "they agree", "spread_eV": 0.21, "spread_as_percent_of_the_mean_size": 57}}, "explaining_quantities": {"about": "These are for the first supercell, and the charges that came out stable, except those whose energy is only an estimate. Each functional relaxes from the last one's structure, and stops once it's predicted to gain under 8 meV more (16 in r²SCAN, after its first step), so distances may be a few hundredths of an Å off its own minimum, or still the last one's. One k-point can split bonds that should be equal, by as much as 6% for a soft centre in a narrow gap, and so a splitting of that size doesn't show a real distortion. A guest's move off its site may be false too. Orbitals are Kohn–Sham ones at the supercell's one k-point, which misses the band edges, and count from that functional's own valence-band top with no correction for the cell's charge, so they aren't transition levels. The nearest atoms needn't all be bonded.", "host_band_edges_on_r²SCAN+rVV10's_structure_with_the_mean_potentials_aligned": {"r²SCAN+rVV10": {"valence_band_top_eV": 0.0, "conduction_band_bottom_eV": 1.17}, "HSE06": {"valence_band_top_eV": -0.25, "conduction_band_bottom_eV": 1.32}}, "host_static_permittivity_in_r²SCAN_principal_values": [10.4, 10.4, 10.4], "r²SCAN+rVV10": {"moments_and_shares": "within VASP's atomic spheres", "nearest_atoms_of_the_replaced_atom_Å": {"Te": [2.81, 2.82, 2.83, 2.83]}, "by_charge": {"0": {"no_atom_moved_in_this_functional": true, "nearest_atoms_Å": {"Te": [2.52, 2.52, 2.53, 2.53]}, "guest_off_its_site_Å": 0.07, "largest_move_of_a_host_atom_Å": 0.33, "the_cell's_moment_μB": 0, "highest_filled_orbital": {"eV": -0.09, "percent_on_the_guest": 0}, "lowest_empty_orbital": {"eV": 2.07, "percent_on_the_guest": 2}}}}, "HSE06": {"moments_and_shares": "Hirshfeld's and Voronoi's, in our DFT code", "nearest_atoms_of_the_replaced_atom_Å": {"Te": [2.81, 2.82, 2.83, 2.83]}, "by_charge": {"0": {"nearest_atoms_Å": {"Te": [2.52, 2.52, 2.52, 2.52]}, "guest_off_its_site_Å": 0.06, "largest_move_of_a_host_atom_Å": 0.33, "the_cell's_moment_μB": 0, "highest_filled_orbital": {"eV": -0.12, "percent_on_the_guest": 0}, "lowest_empty_orbital": {"eV": 2.51, "percent_on_the_guest": 2}}}}, "DD-RSH-CAM": {"moments_and_shares": "Hirshfeld's and Voronoi's, in our DFT code", "nearest_atoms_of_the_replaced_atom_Å": {"Te": [2.81, 2.82, 2.83, 2.83]}, "by_charge": {"0": {"nearest_atoms_Å": {"Te": [2.51, 2.51, 2.51, 2.52]}, "guest_off_its_site_Å": 0.06, "largest_move_of_a_host_atom_Å": 0.34, "the_cell's_moment_μB": 0, "highest_filled_orbital": {"eV": -0.12, "percent_on_the_guest": 0}, "lowest_empty_orbital": {"eV": 2.89, "percent_on_the_guest": 2}}}}}, "structure": {"host": {"relaxed_in": "r²SCAN+rVV10", "relaxed_by": "our DFT code", "cell": {"a": 6.517}, "sites": [["Cd", "4a", 0, 0, 0], ["Te", "4c", 0.25, 0.25, 0.25]], "starting_structure": "a measured one from the Crystallography Open Database"}, "defect_in_r²SCAN+rVV10": {"supercell_vectors_Å": [[9.775, 0.0, -9.775], [0.0, 9.775, -9.775], [9.775, 9.775, 0.0]], "the_16_nearest_atoms_from_the_guest_by_charge_Å": {"0": [["Te", 1.48, -1.42, -1.47], ["Te", -1.47, -1.42, 1.48], ["Te", -1.43, 1.53, -1.42], ["Te", 1.43, 1.52, 1.43], ["Cd", 0.02, -3.15, -3.21], ["Cd", -3.21, -3.16, 0.01], ["Cd", -3.18, 0.13, -3.19], ["Cd", 0.0, -3.15, 3.22], ["Cd", 3.22, -3.15, 0.0], ["Cd", 3.19, 0.13, 3.19], ["Cd", -3.21, 0.05, 3.22], ["Cd", 3.22, 0.05, -3.21], ["Cd", -3.18, 3.28, 0.02], ["Cd", 0.02, 3.29, -3.18], ["Cd", 3.19, 3.28, 0.0], ["Cd", 0.0, 3.28, 3.19]]}}}, "notes": {"on all the methods": ["Charges from +2 to −2 were calculated, in a supercell of 54 atoms whose images lie 13.8 Å apart. There, at one mean-value k-point, away from Γ, VASP relaxed 21 defect structures with PBEsol, and then, with r²SCAN+rVV10, the best at each charge that the defect held. A relaxation stops, often at its first step in the second functional, once it is predicted to gain under 4 meV more in the first or 8 meV in the second (16 after its first step), and that gain is counted. One that runs out of steps may have up to 50 meV left. The size correction (after Kumagai and Oba) uses a static permittivity of 10.4. Of the structures in PBEsol, 4 began from random distortions, at a charge of 0. Where PBEsol left other forms near the best there, the lowest few were relaxed in r²SCAN+rVV10 too. That stage found no clearly lower state that is counted.", "An electron that might trap itself beside it wasn't sought.", "Only the nearest neighbours are listed, so longer bonds may be left out.", "Every value leaves out spin–orbit coupling, which in r²SCAN+rVV10 narrows the host's gap by 0.26 eV (22%).", "The host was relaxed with its symmetry kept. On a coarser k-mesh that both codes took, VASP's gap with the supercell's PAW files differs from our DFT code's in HSE06 by −0.092 eV (−5.8%), and in DD-RSH-CAM by −0.060 eV (−3.1%). The conduction-band bottom is set by our DFT code's gap, so depths below it from VASP's cells would change by as much against VASP's own.", "DD-RSH-CAM's share of exact exchange comes from the electronic permittivity in r²SCAN, and wasn't made self-consistent. Fitted to the screening in the random-phase approximation on r²SCAN's bands, its inverse range is 1.14 Å⁻¹.", "The search can still miss a lower structure. In 91 settled defects of a random sample, twelve further random starting structures at each charge that they held lowered the least energy at some Fermi level by over 0.1 eV in 11, in r²SCAN's first supercell. The median of those falls was 0.4 eV (17% of the gap), and the largest 1.9 eV. Counting unstable charges too, 27 of 424 states fell by over 0.1 eV. This record's values include no such further random structures.", "To scale any error here, 0.1 eV is 6.3% of this crystal's gap in HSE06. The tests and other runs of ours that the methods' notes cite mostly used earlier builds of the programs."], "on r²SCAN+rVV10": ["Aligned by the mean electrostatic potential, HSE06's valence-band top lies 0.25 eV below r²SCAN+rVV10's, and its conduction-band bottom 0.15 eV above r²SCAN+rVV10's, whose gap is 1.17 eV with the supercell's settings. Unless it is said below, a deep level stays put while those edges move, so its depth changes by that edge's shift.", "With r²SCAN+rVV10, VASP also relaxed the states that are stable or nearly so in a larger supercell, of 128 atoms whose images lie 18.4 Å apart, and corrected them likewise. That changed their energies by −0.07 eV at 0. In that cell they and the perfect crystal were last relaxed with four k-points in place of one, which by itself changed their energies by up to 0.01 eV. The results include those changes, while the structures are the first cell's. Any other charge takes the change of the nearest one that was repeated. Counting from the valence-band top, the first cell alone gave no level in the gap.", "The defect is neutral at every Fermi level, with no level in the gap.", "At a charge of 0, it has 4 Te at 2.53 Å, where Cd had 4 Te at 2.82 Å.", "With the Fermi level at the valence-band top, the formation energy is 1.34 eV at a charge of +2. By these runs that charge is never stable, and in a larger cell the defect may not keep it.", "The chemical potentials rest on energies at 0 K in r²SCAN+rVV10, by our DFT code, of the elements, the host and any competing phases, each relaxed within its symmetry and searched for lower magnetic states in small cells. Those phases were picked from lists of known and predicted crystals by earlier calculations and learned potentials' estimates, so one may have been missed. Unmeasured cells that seem to be only the host with a little of the guest weren't counted.", "The formation energy depends only on the difference between the two chemical potentials, and other pairs may give the same."], "on HSE06": ["Our DFT code then relaxed the perfect cell and two of the defect's structures in HSE06, on the same lattice but without dispersion forces. The perfect cell's atoms hardly moved. The valence-band top is the perfect cell's highest level, moved by HSE06's step from its k-point to the true top, and the gap of 1.6 eV is HSE06's by our DFT code.", "At each structure's end our DFT code searched for a lower electronic state, with the net spin free. The atoms were held in that search, so it can miss a state that is lower only once they have moved. For the states that count it found none more than 0.03 eV lower.", "With r²SCAN+rVV10, VASP also relaxed the states that are stable or nearly so in a larger supercell, of 128 atoms whose images lie 18.4 Å apart, and corrected them likewise. That changed their energies by −0.07 eV at 0. In that cell they and the perfect crystal were last relaxed with four k-points in place of one, which by itself changed their energies by up to 0.01 eV. HSE06 wasn't run in that cell, and its energies at those charges are given the same changes. Any other charge takes the change of the nearest one that was repeated.", "The defect is neutral at every Fermi level, with no level found in the gap. No positive state was found to be stable in the gap (though the crossing (+2/0) lies only 0.42 eV inside the valence band). No negative state was found to be stable in the gap.", "Counting from the valence-band top, the study from r²SCAN+rVV10's energies, in the same gap, has no level in the gap.", "At a charge of 0, it has 4 Te at 2.52 Å, where Cd had 4 Te at 2.82 Å.", "The defect's own relaxation in HSE06 gained 0.01 eV at +2 and 0.01 eV at 0."], "on DD-RSH-CAM": ["Our DFT code then relaxed the perfect cell and two of the defect's structures in DD-RSH-CAM, on the same lattice but without dispersion forces. The perfect cell's atoms hardly moved. The valence-band top is the perfect cell's highest level, moved by DD-RSH-CAM's step from its k-point to the true top, and the gap of 2.0 eV is DD-RSH-CAM's by our DFT code. DD-RSH-CAM's share of exact exchange falls from 100% at short range to 13% at long range, which is the inverse of the crystal's electronic permittivity, and is half way between at 0.4 Å.", "At each structure's end our DFT code searched for a lower electronic state, with the net spin free. The atoms were held in that search, so it can miss a state that is lower only once they have moved. For the states that count it found none more than 0.03 eV lower.", "With r²SCAN+rVV10, VASP also relaxed the states that are stable or nearly so in a larger supercell, of 128 atoms whose images lie 18.4 Å apart, and corrected them likewise. That changed their energies by −0.07 eV at 0. In that cell they and the perfect crystal were last relaxed with four k-points in place of one, which by itself changed their energies by up to 0.01 eV. DD-RSH-CAM wasn't run in that cell, and its energies at those charges are given the same changes. Any other charge takes the change of the nearest one that was repeated.", "The defect is neutral at every Fermi level, with no level found in the gap. No positive state was found to be stable in the gap (though the crossing (+2/0) lies only 0.30 eV inside the valence band). No negative state was found to be stable in the gap.", "Counting from the valence-band top, the study from r²SCAN+rVV10's energies, in HSE06's gap of 1.6 eV, has no level in the gap.", "At a charge of 0, it has 4 Te at 2.51 Å, where Cd had 4 Te at 2.82 Å.", "At a charge of +2 it can rearrange, but the best such structure that was found misses being stable by 0.59 eV where it comes nearest: it has 4 Te at 2.42 to 2.53 Å, where Cd had 4 Te at 2.82 Å, and lies 0.4 Å off the site, and 2 Te atoms have moved 0.9 Å towards the defect's site, and two Te have formed a bond of 2.76 Å.", "The defect's own relaxation in DD-RSH-CAM gained 0.02 eV at +2 and 0.01 eV at 0."]}, "run_times": ["HSE06 single point, with a search for lower states, in our DFT code (54 atoms): 442 s on 8 vCPUs (AMD EPYC).", "HSE06 relaxation, with a search for lower states, in our DFT code, 3 runs (54 atoms): 151 to 524 s each on 8 vCPUs (AMD EPYC).", "HSE06 band edges of the host in our DFT code (2 atoms): 4 s on 16 vCPUs (AMD EPYC).", "DD-RSH-CAM single point, with a search for lower states, in our DFT code (54 atoms): 529 s on 8 vCPUs (AMD EPYC).", "DD-RSH-CAM relaxation, with a search for lower states, in our DFT code, 3 runs (54 atoms): 184 to 683 s each on 8 vCPUs (AMD EPYC).", "DD-RSH-CAM band edges of the host in our DFT code (2 atoms): 7 s on 16 vCPUs (AMD EPYC).", "HSE06 single point of a reference in our DFT code, 2 runs (2 atoms): 12 to 17 s each on 8 vCPUs (AMD EPYC).", "r²SCAN+rVV10 single point, with a search for lower states, in our DFT code, 2 runs (54 atoms): 55 to 141 s each on 8 vCPUs (AMD EPYC, Intel Xeon).", "r²SCAN+rVV10 single point of a reference in our DFT code, 2 runs (2 atoms): 4 to 5 s each on 8 vCPUs (AMD EPYC, Intel Xeon)."]}